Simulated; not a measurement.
{"material": "W(110) on CoSi(001) (FeSi structure)", "family": "metal films on silicides and a germanide", "design": {"metal": "W(110)", "substrate": "CoSi(001)"}, "interface": "W(110) on CoSi(001) (FeSi structure)", "metal_structure": "bcc", "model": "A clean film on a clean face, at 0 K. It is strained to a common cell with at least six of its atoms to a layer, and never to a smaller one or a multiple of that, even where the two lattices match, so it usually meets the face at many different sites. The work of adhesion is the work to part them, or twice the metal's surface energy if that is less. The contact angle follows from it by the Young–Dupré equation.", "method": "r²SCAN+rVV10 with PAW at 450 eV, in the DFT code. The learned potential PET-MAD searched for the face's reconstruction and the film's placing, and DFT relaxed the lowest that it found, with the ceramic's lower half held and the film's outer layers rigid. There is no dipole correction. Each material's crystal and surface energy, and an insulator's band edges, were calculated once beforehand, and aren't among this design's timed runs.", "check_against_measurements": {"summary": "No measurement of wetting was found for these crystals, so the values are unchecked. On insulating oxides and halides, the same method's changes were 0.73 J/m² off, against 0.84 for predicting none.", "properties": {}}, "work_of_adhesion_J_per_m2": 4.84, "work_to_part_J_per_m2": 4.84, "work_to_part_before_sides_relax_J_per_m2": 5.11, "work_to_part_by_PET_MAD_J_per_m2": 4.15, "given_back_as_sides_relax_J_per_m2": {"film": 0.2, "ceramic": 0.07}, "contact_angle_degrees": 76, "metal_surface_energy_J_per_m2": 3.91, "ceramic_surface_energy_mean_of_both_faces_J_per_m2": 2.4, "first_layer_above_highest_ceramic_atom_angstrom": 2.01, "first_layer_to_nearest_ceramic_atom": {"W–Co": {"least_angstrom": 2.44, "mean_angstrom": 2.63, "film_atoms": 8, "film_atoms_near_the_least": 6, "near_means_within_angstrom": 0.35}, "W–Si": {"least_angstrom": 2.5, "mean_angstrom": 2.63, "film_atoms": 8, "film_atoms_near_the_least": 6, "near_means_within_angstrom": 0.35}}, "in_the_top_angstrom_of_a_cell_of_the_bare_face": "2 Si and 2 Co", "area_angstrom2": 57.4, "film_principal_strains": [0.0381, -0.0212], "angle_as_laid_between_film_shortest_in_plane_bond_and_face_shortest_repeat_degrees": 36.9, "k_mesh": [6, 2, 1], "crystals": ["CoSi is indexed in P213, with a = 4.376 Å, as DFT relaxed it. It started from the Crystallography Open Database's entry 1010036, which PET-MAD relaxed first."], "structure_relaxed_by_PET_MAD": {"cell_angstrom": [[4.376, 0.0, 0.0], [0.0, 13.127, 0.0], [0.0, 0.0, 27.028]], "elements": ["Co", "Co", "Co", "Si", "Si", "Si", "Si", "Si", "Si", "Co", "Co", "Co", "Co", "Co", "Co", "Si", "Si", "Si", "Si", "Si", "Si", "Co", "Co", "Co", "Co", "Co", "Co", "Si", "Si", "Si", "Si", "Si", "Si", "Co", "Co", "Co", "Co", "Co", "Co", "Si", "Si", "Si", "Si", "Si", "Si", "Co", "Co", "Co", "W", "W", "W", "W", "W", "W", "W", "W", "W", "W", "W", "W", "W", "W", "W", "W", "W", "W", "W", "W", "W", "W", "W", "W", "W", "W", "W", "W", "W", "W", "W", "W"], "positions_angstrom": [[3.882, 2.608, 5.547], [3.882, 6.984, 5.547], [3.882, 11.359, 5.547], [1.685, 1.8, 5.5], [1.685, 6.176, 5.5], [1.685, 10.552, 5.5], [3.946, 0.416, 6.126], [3.946, 4.792, 6.126], [3.946, 9.167, 6.126], [1.721, 3.952, 6.346], [1.721, 8.328, 6.346], [1.721, 12.703, 6.346], [2.627, 1.715, 7.622], [2.627, 6.091, 7.622], [2.627, 10.467, 7.622], [0.401, 2.591, 7.635], [0.401, 6.967, 7.635], [0.401, 11.342, 7.635], [2.598, 3.966, 8.458], [2.598, 8.342, 8.458], [2.598, 12.717, 8.458], [0.456, 0.456, 8.503], [0.456, 4.831, 8.503], [0.456, 9.207, 8.503], [3.906, 2.645, 9.776], [3.921, 7.021, 9.761], [3.894, 11.401, 9.769], [1.764, 1.764, 9.842], [1.783, 6.136, 9.848], [1.764, 10.518, 9.852], [3.924, 0.402, 10.623], [3.979, 4.792, 10.629], [3.991, 9.167, 10.633], [1.743, 3.896, 10.686], [1.75, 8.252, 10.664], [1.675, 12.636, 10.701], [2.637, 1.721, 11.982], [2.717, 6.115, 12.005], [2.675, 10.482, 11.983], [0.438, 2.6, 12.107], [0.482, 6.964, 12.199], [0.414, 11.357, 12.292], [2.716, 3.948, 12.782], [2.729, 8.309, 12.742], [2.544, 12.676, 12.8], [0.391, 0.479, 12.788], [0.515, 4.782, 12.808], [0.545, 9.154, 12.76], [1.699, 14.044, 14.861], [3.819, 15.656, 14.679], [1.59, 17.278, 15.02], [3.745, 18.932, 14.807], [1.568, 20.529, 14.781], [3.781, 22.234, 14.935], [1.643, 23.85, 14.768], [3.882, 12.344, 14.906], [1.646, 12.369, 17.065], [3.838, 14.009, 17.052], [1.632, 15.635, 17.069], [3.799, 17.302, 17.08], [1.592, 18.944, 17.084], [3.782, 20.565, 17.054], [1.606, 22.222, 17.058], [3.817, 23.859, 17.078], [1.619, 14.012, 19.293], [3.807, 15.653, 19.293], [1.619, 17.294, 19.293], [3.807, 18.935, 19.293], [1.619, 20.576, 19.293], [3.807, 22.216, 19.293], [1.619, 23.857, 19.293], [3.807, 12.371, 19.293], [1.619, 12.371, 21.528], [3.807, 14.012, 21.528], [1.619, 15.653, 21.528], [3.807, 17.294, 21.528], [1.619, 18.935, 21.528], [3.807, 20.576, 21.528], [1.619, 22.216, 21.528], [3.807, 23.857, 21.528]]}, "structure_relaxed_by_DFT": {"cell_angstrom": [[4.376, 0.0, 0.0], [0.0, 13.127, 0.0], [0.0, 0.0, 27.028]], "elements": ["Co", "Co", "Co", "Si", "Si", "Si", "Si", "Si", "Si", "Co", "Co", "Co", "Co", "Co", "Co", "Si", "Si", "Si", "Si", "Si", "Si", "Co", "Co", "Co", "Co", "Co", "Co", "Si", "Si", "Si", "Si", "Si", "Si", "Co", "Co", "Co", "Co", "Co", "Co", "Si", "Si", "Si", "Si", "Si", "Si", "Co", "Co", "Co", "W", "W", "W", "W", "W", "W", "W", "W", "W", "W", "W", "W", "W", "W", "W", "W", "W", "W", "W", "W", "W", "W", "W", "W", "W", "W", "W", "W", "W", "W", "W", "W"], "positions_angstrom": [[3.882, 2.608, 5.547], [3.882, 6.984, 5.547], [3.882, 11.359, 5.547], [1.685, 1.8, 5.5], [1.685, 6.176, 5.5], [1.685, 10.552, 5.5], [3.946, 0.416, 6.126], [3.946, 4.792, 6.126], [3.946, 9.167, 6.126], [1.721, 3.952, 6.346], [1.721, 8.328, 6.346], [1.721, 12.703, 6.346], [2.627, 1.715, 7.622], [2.627, 6.091, 7.622], [2.627, 10.467, 7.622], [0.401, 2.591, 7.635], [0.401, 6.967, 7.635], [0.401, 11.342, 7.635], [2.598, 3.966, 8.458], [2.598, 8.342, 8.458], [2.598, 12.717, 8.458], [0.456, 0.456, 8.503], [0.456, 4.831, 8.503], [0.456, 9.207, 8.503], [3.908, 2.645, 9.795], [3.927, 7.02, 9.776], [3.906, 11.398, 9.8], [1.758, 1.775, 9.854], [1.781, 6.144, 9.852], [1.759, 10.53, 9.857], [3.919, 0.419, 10.624], [3.978, 4.789, 10.628], [3.984, 9.167, 10.627], [1.744, 3.909, 10.697], [1.745, 8.271, 10.666], [1.681, 12.668, 10.688], [2.639, 1.725, 12.014], [2.727, 6.113, 12.002], [2.659, 10.477, 11.981], [0.446, 2.601, 12.139], [0.48, 6.977, 12.193], [0.404, 11.354, 12.213], [2.721, 3.958, 12.786], [2.737, 8.305, 12.728], [2.537, 12.666, 12.787], [0.388, 0.462, 12.793], [0.531, 4.807, 12.808], [0.554, 9.168, 12.762], [1.671, 14.055, 14.828], [3.811, 15.637, 14.672], [1.573, 17.26, 14.998], [3.733, 18.923, 14.775], [1.552, 20.517, 14.751], [3.761, 22.23, 14.899], [1.627, 23.848, 14.725], [3.854, 12.342, 14.89], [1.63, 12.357, 17.035], [3.823, 14.002, 17.014], [1.62, 15.625, 17.045], [3.79, 17.286, 17.05], [1.582, 18.94, 17.043], [3.769, 20.562, 17.021], [1.583, 22.215, 17.023], [3.8, 23.849, 17.045], [1.609, 14.003, 19.257], [3.796, 15.644, 19.257], [1.609, 17.285, 19.257], [3.796, 18.926, 19.257], [1.609, 20.567, 19.257], [3.796, 22.208, 19.257], [1.609, 23.849, 19.257], [3.796, 12.362, 19.257], [1.609, 12.362, 21.492], [3.796, 14.003, 21.492], [1.609, 15.644, 21.492], [3.796, 17.285, 21.492], [1.609, 18.926, 21.492], [3.796, 20.567, 21.492], [1.609, 22.208, 21.492], [3.796, 23.849, 21.492]]}, "run_times": ["search of a film's placings with PET-MAD (80 atoms): 65 s on 16 vCPUs (AMD EPYC).", "r²SCAN+rVV10 relaxation of a slab, 5 runs (32 to 80 atoms): 41 to 140 s each on 16 vCPUs (AMD EPYC, Intel Xeon)."]}